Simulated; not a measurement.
{"formula": "Na2Ca3I8", "space_group": "C2/m", "property": "spin–orbit splittings at the band edges", "method": {"name": "r²SCAN with spin–orbit coupling", "program": "dft", "known_error": "In our tests on 11 semiconductors with no atom heavier than tellurium, r²SCAN's split-off energies were typically 5% under the measured ones (in Carrier and Wei, arXiv:cond-mat/0403409), while its gaps are usually too narrow, and its spin splittings have had only one test against measurement (Sakano et al., arXiv:1205.3005)."}, "notes": ["The bands, and so the gap, were made self-consistent with spin–orbit coupling, with no atom moved.", "The crystal has an inversion, which with time reversal keeps every level twofold, so no band's spins are split.", "Coordinates of k are in the reciprocal axes of the conventional cell.", "The remaining notes are on the crystal's structure and ground state.", "The gap of a halide in r²SCAN+rVV10 is typically 25 to 35% too narrow, by our tests.", "With spin–orbit coupling a gap in r²SCAN+rVV10 is usually too narrow, so it needn't be nearer the real one than the gap without."], "caution": "The crystal's structure or ground state is in some doubt; see the notes after the results.", "values": {"r²SCAN_gap_without_the_coupling_eV": 4.28, "r²SCAN_gap_with_the_coupling_eV": 3.98, "valence_top_at": "Γ", "conduction_bottom_at": "near k = (0.67, 0, −0.5)", "valence_spin_splitting_meV": 0, "valence_spin_splitting_coefficient_α_eV_Å": 0, "conduction_spin_splitting_meV": 0, "conduction_spin_splitting_coefficient_α_eV_Å": 0}, "structure": {"cell": {"a": 14.514, "b": 9.037, "c": 7.749, "beta": 91.28}, "sites": [["Na", "4i", 0.274, 0, 0.9816], ["Ca", "2a", 0, 0, 0], ["Ca", "4h", 0, 0.2548, 0.5], ["I", "4i", 0.1226, 0, 0.3357], ["I", "4i", 0.3758, 0, 0.64], ["I", "8j", 0.1256, 0.2373, 0.8347]], "relaxed_in": "r²SCAN+rVV10", "starting_structure": "a calculated one from the Alexandria database"}, "ground_state": {"method": "r²SCAN+rVV10", "program": "dft", "energy_above_hull_meV_per_atom": 27, "magnetic_order": "none"}, "notes_on_the_results": {"notes": ["Without the coupling, neither edge is a threefold level that lies clear of the other bands, so no split-off energy is given.", "The remaining notes are on the crystal's structure and ground state.", "The crystal's relaxation moved far from the starting structure."]}, "run_times": {"this_property": ["r²SCAN single point, 2 runs (13 atoms): 12 s (24 k-points) and 27 s (80 k-points) on 4 vCPUs (Intel Xeon).", "r²SCAN single point with band energies (13 atoms, 24 k-points, bands at 76 k-points): 28 s on 16 vCPUs (Intel Xeon).", "r²SCAN single point with band energies (13 atoms, 24 k-points, bands at 26 k-points): 45 s on 4 vCPUs (Intel Xeon).", "r²SCAN+SOC single point with band energies (13 atoms, 24 k-points, with a search for the band edges over many further k-points): 31 s on 16 vCPUs (Intel Xeon).", "Together these used 21 vCPU-minutes."]}}